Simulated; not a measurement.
{"formula": "V5Ge2As", "space_group": "I4/mcm", "property": "relaxed structure and formation energy", "method": {"name": "r²SCAN", "program": "dft", "known_error": "On alloys and other crystals with few anions or none in our tests, it missed measured formation enthalpies by 0.05 eV per atom and volumes by 1.5% on average. Its competing phases and elements may have used any of our builds. Put on one zero, their energies agreed within 0.13 meV per atom in nine of ten, but about one magnetic run in fifty ended in another state."}, "notes": ["A learned potential took the relaxation's first steps, and DFT finished it. No distortion of lower symmetry was looked for, except any that an order of spins or orbitals brings, so the crystal may be unstable against one.", "The hull is built from a list of measured and predicted phases of these elements, in the same method. Most of those were relaxed by a learned potential and then loosely by DFT, which in a few left the potential's cell as it was.", "In our tests the cohesive energies of 22 transition metals missed by 0.4 eV per atom on average, and a compound carries its elements' errors in proportion.", "The states at the Fermi level are averaged over about 0.1 eV.", "A label such as V1 counts that element's sites, in the structure's order.", "The formation energy is relative to bcc V, diamond Ge and black As (not its usual form).", "Our list of phases has no other structure of this formula, so none was compared."], "values": {"formation_energy_eV_per_atom": -0.39, "energy_above_hull_meV_per_atom": 91, "cohesive_energy_eV_per_atom": 4.64, "band_gap_eV": 0.0, "states_at_fermi_level_per_eV_per_atom": 0.77, "unenhanced_sommerfeld_coefficient_mJ_per_K2_per_mol_of_atoms": 1.82, "density_g_per_cm3": 7.18, "volume_Å3_per_atom": 13.74, "magnetic_order": "none", "dimensions_of_bonding": 3, "is_polar": false, "nearest_neighbours_Å": {"V–Ge": 2.42, "V–As": 2.58}, "neighbours": {"V1": "4 Ge at 2.42 Å, 2 As at 2.80 Å and 8 V at 2.93 Å", "V2": "3 Ge (1 at 2.49 and 2 at 2.57 Å), 2 As at 2.58 Å and 10 V (6 at 2.63 to 2.93 and 4 at 3.33 Å)", "Ge": "8 V (2 at 2.42, 2 at 2.49 and 4 at 2.57 Å) and 1 Ge at 2.46 Å", "As": "10 V (8 at 2.58 and 2 at 2.80 Å)"}, "lowest_mixture_of_other_formulas": [{"formula": "V5Ge3", "space_group": "I4/mcm", "share_of_atoms": 0.667, "formation_energy_eV_per_atom": -0.422, "structure_is_from": "the Materials Project"}, {"formula": "V4As3", "space_group": "C2/m", "share_of_atoms": 0.233, "formation_energy_eV_per_atom": -0.629, "structure_is_from": "the Materials Project"}, {"formula": "V3As", "space_group": "Pm-3n", "share_of_atoms": 0.1, "formation_energy_eV_per_atom": -0.527, "structure_is_from": "the Materials Project"}], "energy_above_that_mixture_meV_per_atom": 91}, "structure": {"cell": {"a": 6.264, "c": 11.202}, "sites": [["V", "4c", 0, 0, 0], ["V", "16l", 0.1608, 0.6608, 0.1563], ["Ge", "8h", 0.361, 0.861, 0], ["As", "4a", 0, 0, 0.25]], "relaxed_in": "r²SCAN", "before_relaxation": {"source": "a calculated one from the Alexandria database", "space_group": "I4/mcm", "cell": {"a": 6.297, "c": 11.293}, "sites": [["V", "4c", 0, 0, 0], ["V", "16l", 0.1605, 0.6605, 0.1567], ["Ge", "8h", 0.3604, 0.8604, 0], ["As", "4a", 0, 0, 0.25]]}}, "notes_on_the_results": {"notes": ["No lower state came from starting with parallel or opposed spins."]}, "run_times": {"relaxation_and_ground_state": ["The learned potential PET-OMat, first guess at the structure, which DFT may not use (16 atoms): 13 s on 4 vCPUs (AMD EPYC).", "r²SCAN single point, 9 runs (16 atoms): from 19 s (200 k-points, light settings) to 71 s (200 k-points, spin-polarised, light settings) on 4 vCPUs (Intel Xeon), summing to 6.3 min.", "r²SCAN single point, 7 runs (spin-polarised, light settings): from 16 s to 52 s (both of those: 16 atoms, 200 k-points) on 16 vCPUs (Intel Xeon), summing to 3.0 min.", "r²SCAN relaxation (16 atoms, 200 k-points, 6 steps): 13 s on 16 vCPUs (Intel Xeon).", "r²SCAN single point with band energies (16 atoms, 200 k-points, bands at 112 k-points): 12 s on 16 vCPUs (Intel Xeon).", "Together these used 80 vCPU-minutes."]}}